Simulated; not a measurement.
{"film": "amorphous InGaZnO₄ of low density (4.75 g/cm³)", "defect": "one added H", "method": "Plane-wave PAW DFT in VASP 6.6.1, with the potentials In_d, Ga_d_GW, Zn, O and H, at 450 eV, in a periodic amorphous cell of about 72 metal atoms, made self-consistent at the one k-point (¼, ¼, ¼). Each run begins with a rough one in PBEsol, which in a charged cell gives a BRMIX warning, as it starts from neutral atoms. Every run is a single point at a structure that r²SCAN relaxed in our DFT code, in a cell that a learned potential had quenched. A defect's structure is a minimum from a search about one site. It needn't be the lowest there, nor its charge the stable one. The cell has one defect for about 100 O, and a uniform background cancels any charge. Its O are matched to the perfect film's by the least movement, which also names any vacant site, and a distance from the defect is from the nearest of that site and its H. r²SCAN and LAK are meta-GGAs, and HSE06 is a screened hybrid. A shift is a core electron's binding energy, as XPS sees it, less its element's mean in the perfect cell. An initial-state shift has no hole, and is that of the depth of r²SCAN's 1s level, for the metals too. A shift with the hole comes from the cost in total energy of taking an electron from one atom's O 1s, In 3d, Ga 2p or Zn 2p shell and out of the cell, while the valence electrons relax, without spin, and the atoms and the other core electrons are held. That cost less the 1s level's depth is set against its mean over eight O, or two atoms of that metal, drawn at random from the perfect cell, and the difference is added to the initial-state shift. A defect's cell is aligned with the perfect one on the levels of the half of the atoms that lie furthest from the defect. The atoms described are any hydroxyl's O, the nearest metal to any H on metal and, where electrons are trapped, the nearby metal or pair of metals whose spheres gain most s electrons in r²SCAN. Beside an H, those must also match the metals that hold the electrons in our DFT code. If that leaves no O or no metal, the most changed one is added, which is that within 4 Å whose 1s level the defect moves most, up or down. In, Ga and Zn count as bonded to O within 2.65, 2.35 and 2.5 Å, and to H within 2.45, 2.2 and 2.25, and H to O within 1.3.", "film's_making": "The film is modelled by 8 cubic, periodic and stoichiometric cells of 168 atoms, with no surface and no hydrogen of their own. A learned potential cooled each from a melt, at 10 K/ps from 1,900 to 700 K, in a swollen box that it then released, which left it less dense, with wider voids. r²SCAN relaxed the cells to zero pressure, though a cube keeps a shear stress of about 1 GPa, and aged them: it put a vacancy (neutral, and +2) or a proton at each O, or a hydride beside each metal atom, relaxed, undid that and relaxed again, and kept any form that was over 0.04 eV lower with no O–O or metal–metal bond. A wider search can still find lower ones. A sputtered or ALD film isn't made so, and its structure may differ.", "known_errors": "An initial-state shift can have the wrong sign beside a defect: in our first 450 or so defects, r²SCAN's hole added 0.4 to 1.0 eV at a hydroxyl, and took 0.3 to 1.0 eV from a metal with trapped electrons, 0.2 ± 0.1 from a hydride's metal and 0.1 ± 0.2 from an O beside a vacancy. Beside a charged defect that was alone, with no free carriers, the shifts would be roughly 0.2 eV higher for each positive charge and lower for each negative one, which can be 100% of them, and that isn't added. The few drawn atoms leave the zero of the shifts with a hole unsure by about 0.04 eV, or 8% of a shift of 0.5 eV. In five defects' cells, a cutoff of 600 eV or four k-points moved r²SCAN's shifts by at most 0.01 eV, or 2% of their mean size. Between gases, such shifts were within about 5% of those of PySCF with all electrons, though each metal had only two or three gases. No larger cell was tried, and no second code has repeated a film.", "lab_check": "Against hydroxyls' measured O 1s shifts in eight crystalline hydroxides and oxyhydroxides, r²SCAN's were 14% (0.16 eV) off on average, mostly too small, which passes our bar of 25%. LAK's and HSE06's were 12% off. In amorphous InGaZnO₄, ZnGa₂O₄ and ZnAl₂O₄, seven separations of O 1s from a metal's line, less the same in that metal's own oxide, were 92% (0.23 eV) off in r²SCAN, which misses that bar, though the sources themselves scatter by 0.1 to 0.3 eV. The shifts of metal–metal bonds in GaSe and InSe had the right sign and were 33% too small, but are too few for a test. No shift at a vacancy or a hydride was checked.", "series": "XPS shifts: added H atoms in amorphous InGaZnO₄ of low density (4.75 g/cm³)", "cell": {"name": "cell 7, site 148", "atoms_with_no_defect": "In24 Ga24 Zn24 O96", "side_Å": 13.74, "film's_density_g/cm³": 4.75}, "charge": "−1", "hydrogen_is": "H on metal", "atoms_within_4_Å_of_the_defect_or_described_below,_by_their_numbers_in_this_cell,_xyz_in_Å": "H 168: 0.00 0.00 0.00; In 10: 1.42 -0.83 -0.59; O 96: 2.15 -0.93 1.49; Ga 34: 1.56 0.56 2.30; O 146: 1.09 -0.33 -2.60; O 95: 1.66 2.18 1.28; O 118: 0.09 0.37 3.34; O 138: 1.27 2.64 -1.82; Ga 30: 1.20 3.30 -0.14; O 165: 1.70 -2.96 -1.05; Zn 56: 0.97 1.39 -3.33; O 107: 3.57 -1.01 -0.84", "about_this_form": ["This form came from a search for H on metal, which usually isn't the lowest at this charge: in r²SCAN a hydroxyl beside a metal–metal bond is often lower."], "atoms": [{"line": "O 1s of atom 146", "is": "the most changed O within 4 Å", "neighbours_(and_how_many_O_each_metal_has)": "Zn at 1.87 Å (4 O), In at 2.04 Å (5 O), In at 2.10 Å (4 O)", "from_the_defect_Å": 2.84, "in_the_perfect_film": "Zn at 1.92 Å (4 O), In at 1.99 Å (4 O), In at 2.13 Å (5 O)", "moved_from_there_Å": 0.16, "initial-state_shift_in_r²SCAN_eV": -0.92, "of_which_the_change_from_the_perfect_film_eV": -1.15, "shift_with_the_hole_eV": {"r²SCAN": -0.98, "LAK": -1.01, "HSE06": -1.02}}, {"line": "In 3d of atom 10", "is": "the nearest metal to an H on metal", "neighbours": "O at 2.10, 2.17, 2.19 and 2.20 Å; H at 1.75 Å; nearest metal Ga at 2.95 Å", "from_the_defect_Å": 1.75, "in_the_perfect_film": "O at 1.99, 2.03, 2.07 and 2.14 Å; nearest metal Ga at 2.89 Å", "moved_from_there_Å": 0.33, "initial-state_shift_in_r²SCAN_eV": -0.53, "of_which_the_change_from_the_perfect_film_eV": -0.92, "shift_with_the_hole_eV": {"r²SCAN": -0.59, "LAK": -0.59, "HSE06": -0.68}}], "other_atoms_within_4_Å": {"columns": "the atom (and its neighbours), its distance from the defect in Å, its initial-state shift in r²SCAN, and the change in that from the perfect film, in eV", "rows": ["O 96 (InGaZn) 2.77 -0.88 -1.13", "Ga 34 (4 O) 2.84 -0.16 -0.30", "O 95 (Ga2Zn) 3.03 0.33 -0.15", "O 118 (InGaZn) 3.36 -0.48 -0.11", "O 138 (Ga2Zn) 3.45 0.04 -0.20", "Ga 30 (4 O) 3.52 0.46 -0.08", "O 165 (In2Ga) 3.57 -0.17 -0.26", "Zn 56 (4 O) 3.73 -0.17 -0.34", "O 107 (In2Ga) 3.81 -0.72 -0.41"]}, "initial-state_shifts_in_r²SCAN_of_the_cell's_96_O": {"mean_change_from_the_perfect_film_of_the_7_within_4_Å_eV": -0.49, "greatest_eV": {"here": 0.74, "at_the_same_sites_in_the_perfect_film": 0.76}, "number_over_+0.8_eV": {"here": 0, "at_the_same_sites_in_the_perfect_film": 0}}, "rough_addition_to_the_shifts_beside_the_defect_if_it_were_alone,_with_no_background_or_free_carriers,_as_a_point_charge_in_the_film's_calculated_static_permittivity_eV": -0.3, "mean_seconds_for_one_hole_on_16_vCPUs,_with_the_last_two_starting_from_r²SCAN's_orbitals": {"the start in PBEsol": 312, "r²SCAN": 596, "LAK": 616, "HSE06": 3154}, "run_times": ["r²SCAN ground state, with core levels and field gradients, in VASP, 2 runs (168 to 169 atoms): 931 to 1,218 s each on 16 vCPUs (AMD EPYC).", "single points with a core hole in r²SCAN, then LAK, then HSE06, in VASP, 2 runs (169 atoms): 4,244 to 5,116 s each on 16 vCPUs (AMD EPYC, Intel Xeon).", "LAK ground state, with core levels and field gradients, in VASP (169 atoms): 1,137 s on 16 vCPUs (AMD EPYC).", "HSE06 ground state, with core levels and field gradients, in VASP (169 atoms): 3,500 s on 16 vCPUs (AMD EPYC)."]}